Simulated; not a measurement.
{"formula": "Rh2FeSn", "space_group": "I4/mmm", "property": "relaxed structure and ground state", "method": {"name": "OFR2", "program": "VASP 6.6.1", "in_general": "The crystal is relaxed with density functional theory in VASP, a plane-wave PAW code, using OFR2, a meta-GGA functional that takes the density's Laplacian in place of the orbitals' kinetic energy, with spin. DFT starts from a learned potential's guess (PET-MAD or PET-OMat) where that lies near the starting structure, and from the starting structure too where the guess goes far. A few collinear magnetic orders are tried wherever a moment survives, and the relaxation keeps the starting symmetry unless such an order lowers it. All this is at 0 K, for perfectly ordered crystals, without zero-point energy, spin–orbit coupling, a Hubbard U or long-range dispersion forces. VASP gives the energies, forces and stresses, and our own optimiser moves the atoms and the cell, with the stress corrected for the finite cutoff. In our tests 14 of 17 magnets with up to four atoms gave a result, for 4 to 38 core-hours each, and most larger ones hadn't after three hours on 16 CPUs. Its stress missed its energy's slope by enough to move the volumes of elemental H, Mn and Fe by 4 to 5%, and its forces on Zr were noisy by up to 0.08 eV/Å. Two elements that it doesn't take here converged in it to energies that seem too low by over 0.1 eV per atom, and a compound could do the same.", "caveats": ["In our tests this functional took one or more elements, which it isn't run on, to energies that seem too low by over 0.1 eV per atom. A compound could do the same."]}, "values": {"volume_Å3_per_atom": 14.72, "density_g_per_cm3": 10.73, "formation_energy_eV_per_atom": -0.291, "band_gap_eV": 0.0, "magnetic_order": "ferromagnetic", "net_spin_moment_μB_per_formula_unit": 3.98, "largest_atomic_spin_moment_μB": 3.2}, "structure": {"cell": {"a": 4.099, "c": 7.008}, "sites": [["Rh", "4d", 0, 0.5, 0.25], ["Fe", "2a", 0, 0, 0], ["Sn", "2b", 0, 0, 0.5]], "relaxed_in": "OFR2", "starting_structure": "a calculated one from the Materials Project", "before_relaxation": {"space_group": "I4/mmm", "cell": {"a": 4.131, "c": 7.022}, "sites": [["Rh", "4d", 0, 0.5, 0.25], ["Fe", "2a", 0, 0, 0], ["Sn", "2b", 0, 0, 0.5]]}}, "notes_on_the_results": {"notes": ["Relaxed Rh₂FeSn: space group I4/mmm, 4 atoms in the primitive cell, 14.72 Å³ per atom, 10.73 g/cm³", "Neighbours: Rh has 4 Fe at 2.70 Å, 4 Sn at 2.70 Å and 4 Rh at 2.90 Å [cuboctahedron]. Fe has 8 Rh at 2.70 Å and 4 Sn at 2.90 Å [cuboctahedron]. Sn has 8 Rh at 2.70 Å and 4 Fe at 2.90 Å [cuboctahedron].", "Formation energy: −0.291 eV per atom, from fcc Rh (space group Fm-3m), ferromagnetic bcc Fe (space group Im-3m) and grey Sn (space group Fd-3m).", "Magnetism: ferromagnetic, with a net moment of 3.98 μB per formula unit (μ₀M = 0.788 T). The moments within atomic spheres, whose radii are about 0.4 of each atom's shortest bond and so grow with it, are Rh 0.41, Fe 3.20 μB.", "This is the lowest state found from ten collinear starts. On the structure relaxed from parallel spins, rougher runs with fewer k-points give the states these energies in meV per Fe, by the share of Fe–Fe pairs that are opposed: parallel, 0; none at 4.09 Å, half at 4.55 Å and all at 7.02 Å, +53; half at 4.09 Å, 1/4 at 4.55 Å and none at 7.02 Å, +60; all at 4.09 Å, half at 4.55 Å and all at 7.02 Å, +71. With each relaxed and with the full k-points, the best other state of short period (all at 4.09 Å, half at 4.55 Å and none at 7.02 Å) lies 94 meV per Fe higher. An order that turns over less often, as with two layers up and two down, or unevenly, as with one spin in four, lies closer to parallel spins, at +53 meV per Fe in the rougher runs, but isn't counted as the best other state. At least one more order whose period is longer than the shortest in its direction lies closer too, and isn't counted either. The list leaves out further states, from +86 up.", "Band gap (OFR2): none, so it is a metal. The density of states at the Fermi level, averaged over about 0.1 eV, is 0.34 per eV per atom. Its spin polarisation is 21%, in favour of the minority spin."]}, "run_times": {"this_calculation": ["VASP, OFR2 single point, 6 runs (light settings): from 68 s (4 atoms, 432 k-points) to 5.0 min (8 atoms, 216 k-points, spin-polarised) on 4 vCPUs, summing to 14 min.", "VASP, OFR2 single point, 7 runs (spin-polarised): from 3.6 min (8 atoms, 216 k-points, light settings) to 27 min (16 atoms, 128 k-points, light settings) on 16 vCPUs, summing to 82 min.", "The learned potential PET-OMat, finite-difference Hessian to precondition DFT's relaxation, 4 runs: from 7 s (4 atoms) to 11 s (8 atoms) on 4 vCPUs (AMD EPYC), summing to 36 s.", "VASP, OFR2 relaxation, 3 runs (spin-polarised): from 5.9 min (4 atoms, 7×7×7 k-mesh, 3 steps) to 20 min (4 atoms, 2,025 k-points, 4 steps) on 16 vCPUs (AMD EPYC), summing to 37 min.", "VASP, OFR2 relaxation (8 atoms, 392 k-points, spin-polarised, 3 steps): 14 min on 32 vCPUs (AMD EPYC).", "VASP, OFR2 single point with band energies (4 atoms, 2,025 k-points, bands at 199 k-points, spin-polarised): 6.4 min on 16 vCPUs (AMD EPYC).", "Together these used 42 vCPU-hours."]}}